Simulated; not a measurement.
{"property": "how strain changes a point defect's energies", "host": "bcc Mo", "formula": "Mo", "defect": "Ru on a site of Mo", "symbol": "Ru_Mo", "method": "Plane-wave PAW DFT, in a supercell of 128 sites with 6×6×6 k-points, Methfessel–Paxton smearing of 0.2 eV and the defect's own symmetry, at 0 K and without vibrations, dispersion or spin–orbit coupling. It started on that site and was rattled and relaxed, and no other site was searched. PBEsol relaxed the atoms to 0.005 eV/Å without strain, and to 0.01 at each strain of the series. r²SCAN and RPBE each moved the atoms again, without strain. Each method has its own lattice and elastic constants, and its cutoff's middle is 390 eV in PBEsol, 450 eV in r²SCAN and 390 eV in RPBE. Each relaxed cell was searched for lower electronic states of that symmetry. A strained one starts from the unstrained structure and magnetic order, so another form may come lower under strain. Dipoles come from the stress less the perfect supercell's, averaged over the defect's own symmetry.", "known_error": "On about 4×4×4 k-points the main method (PBEsol, or RPBE in Fe, Co and Ni) missed 63 measured volumes of solutes and vacancies in elemental metals by just over 25% of their mean size on average, with every clear sign right, which narrowly fails a mark that was set beforehand. It was worst in iron and for both vacancies that were checked, whose contractions came out about twice the measured ones. No compound was checked. The series' departures from straight lines depend on the k-mesh, and are unsure.", "definitions": "Strain and stress are positive in tension. The conventional cell's a lies along x and its b in the plane of x and y, and tensors are listed as xx, yy, zz, yz, xz and xy. The elastic dipole is minus the formation energy's slope in the strain, with the atoms' chemical potentials fixed. The relaxation volume is that energy's slope in the pressure, where 1 Å³ is 6.24 meV/GPa. It's the crystal's change of volume at a fixed number of sites. An atom's listed neighbours are only its nearest, and may leave out bonds that are over about a tenth longer. Under biaxial strain the crystal is a film on the named plane with a free face, and under uniaxial stress a bar along the named direction with free sides, both by linear elasticity.", "notes": ["At some strains the program doubted the state or energy of the defect (unfinished search for lower states)."], "host_crystal": {"space_group": "Im-3m", "a_b_c_Å": {"PBEsol": [3.13, 3.13, 3.13], "r²SCAN": [3.151, 3.151, 3.151], "RPBE": [3.175, 3.175, 3.175]}, "volume_per_atom_Å3": {"PBEsol": 15.33, "r²SCAN": 15.64, "RPBE": 16.0}, "bulk_modulus_GPa": {"PBEsol": 280, "r²SCAN": 272, "RPBE": 249}, "elastic_constants_in_PBEsol_GPa": {"C11": 498, "C12": 171, "C44": 106}}, "structure_in_PBEsol": {"point_group_within_0.04_Å": "m-3m", "in_words": "One Ru has 8 Mo at 2.73 Å, and lies on a site of Mo, which in the perfect crystal has 8 neighbours at a mean 2.71 Å.", "nearest_atoms_Å": ["Ru 0.00 0.00 0.00", "Mo 1.57 1.57 -1.57", "Mo -1.57 -1.57 1.57", "Mo -1.57 -1.57 -1.57", "Mo -1.57 1.57 -1.57", "Mo 1.57 1.57 1.57", "Mo 1.57 -1.57 -1.57", "Mo 1.57 -1.57 1.57", "Mo -1.57 1.57 1.57"]}, "Bader_charges_and_volumes_in_PBEsol": "Ru -0.76 e and 16.8 Å³", "elastic_dipole_eV": {"PBEsol": [-3.2, -3.2, -3.2, 0.0, 0.0, 0.0], "r²SCAN": [-3.4, -3.4, -3.4, 0.0, 0.0, 0.0], "RPBE": [-2.7, -2.7, -2.7, 0.0, 0.0, 0.0]}, "relaxation_volume_Å3": {"PBEsol": -1.8, "r²SCAN": -2.0, "RPBE": -1.8}, "slopes_of_the_formation_energy": {"meV_per_%_of_biaxial_strain": {"(1 1 0)": {"PBEsol": 35, "r²SCAN": 37, "RPBE": 31}}, "meV_per_%_of_strain_under_uniaxial_stress": {"[1 0 0]": {"PBEsol": 16, "r²SCAN": 17, "RPBE": 14}}}, "agreement_of_the_methods": "Each of the defect's volumes and slopes has 3 methods. Of the 3 that aren't close to zero, they agree on every sign, and their range is a median 18% of the largest size.", "series_in_PBEsol": {"hydrostatic_pressure": {"volume_change_%": [-1.5, 0.0, 1.5], "pressure_GPa": [4.34, 0.0, -4.06], "defect": {"change_in_formation_energy_meV": [-49, 0, 47], "mean_distance_from_Ru_to_its_8_nearest_Mo_Å": [2.714, 2.728, 2.741]}}, "biaxial_strain_on_(1 1 0)": {"strain_%": [-2.0, -1.0, 0.0, 1.0, 2.0], "stress_GPa": [-10.17, -4.84, 0.0, 4.36, 8.28], "volume_change_per_unit_strain": 1.09, "defect": {"change_in_formation_energy_meV": [-76, -36, 0, 33, 62], "mean_distance_from_Ru_to_its_8_nearest_Mo_Å": [2.708, 2.718, 2.728, 2.738, 2.747]}}, "uniaxial_stress_along_[1 0 0]": {"strain_%": [-1.0, 0.0, 1.0], "stress_GPa": [-4.2, 0.0, 4.0], "volume_change_per_unit_strain": 0.49, "defect": {"change_in_formation_energy_meV": [-18, 0, 13], "mean_distance_from_Ru_to_its_8_nearest_Mo_Å": [2.723, 2.728, 2.732]}}}, "run_times": ["PBEsol relaxation, in the DFT code (128 atoms): 89 s on 32 vCPUs (AMD EPYC).", "PBEsol relaxation and search for lower states of the perfect supercell, in the DFT code (128 atoms): 113 s on 32 vCPUs (AMD EPYC).", "PBEsol relaxation and search for lower states, in the DFT code, in which at least one calculation stopped for want of memory (128 atoms): 549 s on 32 vCPUs (AMD EPYC).", "PBEsol relaxation and search for lower states, in the DFT code (128 atoms): 2,145 s on 32 vCPUs (Intel Xeon).", "PBEsol relaxations and searches for lower states under strain of the perfect supercell, in the DFT code, 3 runs (128 atoms): 189 to 1,262 s each on 32 vCPUs (AMD EPYC).", "PBEsol relaxations and searches for lower states under strain, in the DFT code, in which at least one calculation stopped for want of memory, 4 runs (128 atoms): 346 to 7,259 s each on 32 vCPUs (AMD EPYC, Intel Xeon).", "PBEsol relaxations and searches for lower states under strain, in the DFT code, 2 runs (128 atoms): 2,347 to 3,583 s each on 32 vCPUs (AMD EPYC, Intel Xeon).", "r²SCAN relaxation and search for lower states of the perfect supercell, in the DFT code (128 atoms): 97 s on 32 vCPUs (AMD EPYC).", "r²SCAN relaxation and search for lower states, in the DFT code (128 atoms): 793 s on 32 vCPUs (AMD EPYC).", "RPBE relaxation and search for lower states of the perfect supercell, in the DFT code (128 atoms): 63 s on 32 vCPUs (AMD EPYC).", "RPBE relaxation and search for lower states, in the DFT code (128 atoms): 312 s on 32 vCPUs (AMD EPYC)."]}